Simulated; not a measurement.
{"formula": "Sr2PtO4", "space_group": "Pbam", "property": "band gap under pressure", "method": {"name": "r²SCAN, from cells of slightly less and more volume with the shape and atoms relaxed, at 0 K", "program": "dft", "known_error": "In our tests of r²SCAN on nine mostly stiff crystals without moments, the gap's dE/d ln V was on average 1.0 eV from the measured one and its dE/dP 7 meV per GPa, though a soft crystal's error per GPa can be many times that."}, "notes": ["The slopes leave out spin–orbit coupling, which can change them.", "The remaining notes are on the crystal's structure and ground state.", "In our tests on compounds of Rh, Ir, Pd, Pt or Au with oxygen or a halogen, the gap in r²SCAN was typically 30 to 50% narrower than HSE06's, which may itself be too wide."], "structure": {"cell": {"a": 6.072, "b": 9.904, "c": 3.323}, "sites": [["Sr", "4g", 0.0761, 0.3193, 0], ["Pt", "2b", 0, 0, 0.5], ["O", "4g", 0.1957, 0.0498, 0], ["O", "4h", 0.1312, 0.8106, 0.5]], "relaxed_in": "r²SCAN", "starting_structure": "a calculated one from the Open Quantum Materials Database"}, "values": {"gap_slope_with_pressure_meV_per_GPa": 11.1, "gap_slope_with_log_volume_eV": -1.23, "least_direct_gap_slope_with_log_volume_eV": -1.73, "hydrostatic_bulk_modulus_GPa": 111}, "ground_state": {"method": "r²SCAN", "program": "dft", "energy_above_hull_meV_per_atom": 59, "band_gap_eV": 1.14, "band_gap_with_spin_orbit_eV": 1.19, "magnetic_order": "none"}, "notes_on_the_results": {"notes": ["With 2% less and more volume (steps of 0.02 in ln V), and the shape and atoms relaxed, the pressure changes by +2.37 and −2.07 GPa, which is a bulk modulus of 111 GPa. Each 1% of volume changes a by 0.40%, b by 0.34% and c by 0.27%.", "The r²SCAN gap changes by +24 meV when squeezed and by −25 meV when stretched, so dE/d ln V is −1.23 eV and dE/dP is 11.1 meV per GPa.", "The least direct gap changes by +35 meV when squeezed and by −34 meV when stretched, so its dE/d ln V is −1.73 eV and its dE/dP is 15.6 meV per GPa."]}, "run_times": {"this_property": ["r²SCAN relaxation in a fixed cell, 8 runs (14 atoms, 192 k-points): from 5 s (2 steps) to 25 s (4 steps) on 16 vCPUs, summing to 86 s.", "r²SCAN single point with band energies, 3 runs (14 atoms, 48 k-points, bands at 88 k-points): 4 to 13 s each on 16 vCPUs, summing to 25 s.", "Together these used 30 vCPU-minutes."]}}